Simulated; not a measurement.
{"series": "Capture at the levels of S_Si–Te_Si in silicon", "what_changes": "the charge", "about": "These values are gathered from the members' own records, and the series may have further members that aren't given here. A pair of members is compared in the methods that have both. The methods disagree on it if two put it in opposite orders, each by more than any stated margin, and it's otherwise too close to tell if one is within that margin. Signs are counted likewise. A percentage is null where the mean size is within the margin. Agreement between methods doesn't show that they're right.", "quantities": [{"quantity": "the level above the valence band, in eV", "methods_and_checks": ["DFT, in supercells of 120 to 224 sites, with the screened hybrid HSE06, r²SCAN with 1/ε∞ of exact exchange (DD-r²SCAN), the middle-range hybrid HISS and plain r²SCAN. Each has its own band edges and its own curves, along the line between the two charges' minima. A small v is a vacancy. HSE06's levels passed their lab check, missing 55 measured ones, mostly in Si, Ge and GaN, by 0.13 eV on average (10% of the gap), while HISS's and r²SCAN's failed it. HSE06's differences within a host missed by 0.14 eV, nearly their own mean size, its only three in oxides were about 0.4 eV too shallow, and no gate oxide or silicon nitride was checked."], "members": [{"member": "(+2/+1)", "HSE06": 0.8, "DD-r²SCAN": 0.74, "HISS": 1.09, "r²SCAN": 0.46}, {"member": "(+1/0)", "note": "Its own record has further notes.", "HSE06": 1.06, "DD-r²SCAN": 1.02, "HISS": 1.35, "r²SCAN": 0.71}], "agreement": {"margin": 0.03, "all methods": {"on_each_member's_sign": {"agree": 2, "disagree": 0}, "on_each_pair's_order": {"agree": 1, "disagree": 0}}, "DD-r²SCAN against HSE06": {"on_each_member's_sign": {"agree": 2, "disagree": 0}, "on_each_pair's_order": {"agree": 1, "disagree": 0}, "mean_difference": -0.05, "mean_absolute_difference_as_percent_of_the_mean_size": 5.4, "mean_absolute_difference_in_changes_between_members_as_percent_of_their_mean_size": 7.7}, "HISS against HSE06": {"on_each_member's_sign": {"agree": 2, "disagree": 0}, "on_each_pair's_order": {"agree": 1, "disagree": 0}, "mean_difference": 0.29, "mean_absolute_difference_as_percent_of_the_mean_size": 31.2, "mean_absolute_difference_in_changes_between_members_as_percent_of_their_mean_size": 0.0}, "r²SCAN against HSE06": {"on_each_member's_sign": {"agree": 2, "disagree": 0}, "on_each_pair's_order": {"agree": 1, "disagree": 0}, "mean_difference": -0.345, "mean_absolute_difference_as_percent_of_the_mean_size": 37.1, "mean_absolute_difference_in_changes_between_members_as_percent_of_their_mean_size": 3.8}}}, {"quantity": "the mean of the two charges' relaxation energies, in eV", "methods_and_checks": ["DFT, in supercells of 120 to 224 sites, with the screened hybrid HSE06, r²SCAN with 1/ε∞ of exact exchange (DD-r²SCAN), the middle-range hybrid HISS and plain r²SCAN. Each has its own band edges and its own curves, along the line between the two charges' minima. A small v is a vacancy. These missed their lab check: 20 in HSE06, mostly in GaN, were too large by 0.17 eV on average (53% of their mean), as an offset and not a factor, though changes within a host were good to 28%."], "members": [{"member": "(+2/+1)", "HSE06": 0.02, "DD-r²SCAN": 0.03, "HISS": 0.02, "r²SCAN": 0.02}, {"member": "(+1/0)", "note": "Its own record has further notes.", "HSE06": 0.01, "DD-r²SCAN": 0.01, "HISS": 0.01, "r²SCAN": 0.01}], "agreement": {"margin": 0.03, "all methods": {"on_each_member's_sign": {"agree": 0, "disagree": 0, "too_close_to_tell": 2}, "on_each_pair's_order": {"agree": 0, "disagree": 0, "too_close_to_tell": 1}}, "DD-r²SCAN against HSE06": {"on_each_member's_sign": {"agree": 0, "disagree": 0, "too_close_to_tell": 2}, "on_each_pair's_order": {"agree": 0, "disagree": 0, "too_close_to_tell": 1}, "mean_difference": 0.005, "mean_absolute_difference_as_percent_of_the_mean_size": null, "mean_absolute_difference_in_changes_between_members_as_percent_of_their_mean_size": null}, "HISS against HSE06": {"on_each_member's_sign": {"agree": 0, "disagree": 0, "too_close_to_tell": 2}, "on_each_pair's_order": {"agree": 0, "disagree": 0, "too_close_to_tell": 1}, "mean_difference": 0.0, "mean_absolute_difference_as_percent_of_the_mean_size": null, "mean_absolute_difference_in_changes_between_members_as_percent_of_their_mean_size": null}, "r²SCAN against HSE06": {"on_each_member's_sign": {"agree": 0, "disagree": 0, "too_close_to_tell": 2}, "on_each_pair's_order": {"agree": 0, "disagree": 0, "too_close_to_tell": 1}, "mean_difference": 0.0, "mean_absolute_difference_as_percent_of_the_mean_size": null, "mean_absolute_difference_in_changes_between_members_as_percent_of_their_mean_size": null}}}]}